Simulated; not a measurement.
{"subject": "Diffusion of Zn along the coincidence interface of Ru(0001) with β-Si3N4(0001)", "series": ["Solutes and the host's own atoms diffusing along the coincidence interface of Ru(0001) with β-Si3N4(0001), in which the moving element changes", "Diffusion of Zn along interfaces of Ru (hcp), in which the liner or cap changes"], "method": "Plane-wave PAW r²SCAN, at a cutoff of 510 eV, with no spin–orbit coupling, zero-point energy, tunnelling or entropy. The periodic cell has 318 sites and one defect, 13.5 Å from its images. Its size is fixed, as are the atoms at its second interface, 12.5 Å away. The perfect crystal's cell has 96 sites, and meshes that are about as dense. A learned potential proposed the defect's forms and the hops between them, some of several atoms at once, from 4.5 Å into the Ru, where heights are negative, to 1.0 Å beyond the interface. The guest wasn't tried on the sites of the Si3N4 or inside that, where it may lie lower. An optimiser of ours then relaxed on r²SCAN's forces the forms that might be lowest, and the forms and saddles of the lowest routes, aiming at 0.03 eV/Å, on 2 k-points and with a Gaussian smearing of 0.25 eV. Those runs had no spin. It passed by those of the host's hops that the potential, corrected by the case's DFT results, put about 0.3 eV or more under their route's top. Hops in which atoms pass from site to site in a ring round the cell were left out. Each relaxed hop was traced from end to end, in steps that move no atom by more than about 1 Å, so a short one may have no points but its ends and its top. No frequencies were calculated. Each energy is a single point on 16 k-points, with a search for lower electronic states, extrapolated from a smearing of 0.15 eV. There the program solves a few k-points and interpolates to the rest, and the search's trials take a coarser mesh. The other methods are such single points on r²SCAN's deciding structures, on 16 k-points, scaled to their own volume of Ru: PBEsol (480 eV, lengths × 0.9954) and RPBE (480 eV, lengths × 1.0116). Lengths, charges and moments are r²SCAN's. A route is a chain of hops that carries Zn on without end, at least partly along the named direction, and its migration barrier is its highest point over that defect's lowest form. A guest and its vacancy or extra atom travel together, within about half the cell's width, so routes on which they part are left out. Each activation energy counts from the lowest state in its own cell, so where the interface binds the mover it can have a higher one than the crystal and still carry more. An activation energy adds the cost of forming that defect from the lowest state of Zn in the same cell, with the host's atoms taken from or given to the perfect crystal.", "known_errors": "In random cases without a gap, a second search, twice as hard and on another potential, changed the easiest direction's value by 0.03 eV on average (2% of the mean value), and by over 0.1 eV in 4 of 32, and the other direction's by 0.02 eV on average (1% of the mean value), and by over 0.1 eV in 3 of 32. In tests, mostly of metals' grain boundaries, a new search in a cell of about twice the area changed the easiest direction's value by 0.15 eV on average (8% of the mean value), and by over 0.1 eV in 7 of 12, and the other direction's by 0.13 eV on average (6% of the mean value), and by over 0.1 eV in 3 of 11. One ordered boundary or interface at 0 K isn't a real one, which is more disordered and has many routes.", "lab_check": "This sort missed its lab check, of activation energies along wires' interfaces. Differences between liners or caps were off by 0.39 eV, or 128% of their measured size. Real liners and caps are often amorphous, and ours are crystals.", "clean_interface": {"method": "r²SCAN", "surface_cells_of_wire_and_partner": [25, 3], "angle_between_their_shortest_lattice_vectors_deg": 30.0, "wire_strain_percent": 0, "partner_principal_strains_percent": [2.6, 2.6], "wire_thickness_A": 12.5, "partner_thickness_A": 12.0, "wire_atoms_in_a_full_layer": 25, "wire_atoms_added_at_the_interface": 0, "wires_outer_layers": [{"atoms": 25, "spacing_from_the_partners_first_layer_A": 2.01}], "pairs_across_the_interface": {"Ru-N": {"shortest_A": 2.09, "within_2.6_A": {"pairs_per_nm2": 11.4, "mean_A": 2.26}}, "Ru-Si": {"shortest_A": 2.3, "within_3.08_A": {"pairs_per_nm2": 17.1, "mean_A": 2.69}}}, "work_of_separation_J_m2": 2.63, "work_of_parting_one_layer_within_the_wire_J_m2": 5.14, "found_by": "learned potentials' searches over translations and the number of the wire's atoms, with the lowest forms relaxed in r²SCAN. The orientation and termination were chosen, and the interface was kept sharp."}, "in_the_perfect_crystal": [{"defect": "Zn on a site", "searched": {"PET-MAD": {"starts": 5, "forms": 1}, "r²SCAN": {"forms": 1}}, "forms": [{"form": "A", "Zn": {"neighbours_A": {"Ru": [2.67, 2.67, 2.67, 2.67, 2.67, 2.67, 2.72, 2.72, 2.72, 2.72, 2.72, 2.73]}, "next_atom_beyond_those_A": 3.78, "Voronoi_volume_A3": 13.8, "from_the_nearest_Ru_site_A": 0.0, "Bader_charge_e": 0.32}, "over_the_lowest_form_eV": {"r²SCAN": 0.0}}], "lowest_form_over_the_lowest_state_of_Zn_here_eV": {"r²SCAN": 0.0, "PBEsol": 0.0, "RPBE": 0.0}}, {"defect": "Zn in place of Ru, with one Ru vacancy", "searched": {"PET-MAD": {"starts": 40, "forms": 10, "paths": 32}, "r²SCAN": {"forms": 8, "paths": 2, "further_tops_looked_at": 4}}, "forms": [{"form": "A", "Zn": {"neighbours_A": {"Ru": [2.63, 2.63, 2.67, 2.67, 2.69, 2.71, 2.71, 2.71, 2.71, 2.75, 2.75]}, "next_atom_beyond_those_A": 3.73, "Voronoi_volume_A3": 15.0, "from_the_nearest_Ru_site_A": 0.06, "Bader_charge_e": 0.3}, "emptiest_Ru_site_before_it_was_emptied": {"neighbours_A": {"Ru": [2.64, 2.64, 2.64, 2.64, 2.64, 2.64, 2.7, 2.7, 2.7, 2.7, 2.7, 2.7]}, "next_atom_beyond_those_A": 3.78, "Voronoi_volume_A3": 13.5}, "nearest_atom_to_that_site_now_A": 2.58, "Zn_to_that_A": 2.58, "over_the_lowest_form_eV": {"r²SCAN": 0.0}}, {"form": "B", "Zn": {"neighbours_A": {"Ru": [2.65, 2.65, 2.65, 2.65, 2.68, 2.68, 2.69, 2.71, 2.74, 2.75, 2.8]}, "next_atom_beyond_those_A": 3.72, "Voronoi_volume_A3": 15.0, "from_the_nearest_Ru_site_A": 0.05, "Bader_charge_e": 0.29}, "emptiest_Ru_site_before_it_was_emptied": {"neighbours_A": {"Ru": [2.64, 2.64, 2.64, 2.64, 2.64, 2.64, 2.7, 2.7, 2.7, 2.7, 2.7, 2.7]}, "next_atom_beyond_those_A": 3.78, "Voronoi_volume_A3": 13.5}, "nearest_atom_to_that_site_now_A": 2.61, "Zn_to_that_A": 2.65, "over_the_lowest_form_eV": {"r²SCAN": 0.06}}], "lowest_form_over_the_lowest_state_of_Zn_here_eV": {"r²SCAN": 2.55, "PBEsol": 2.76, "RPBE": 2.39}, "main_hops": [{"hop": 1, "between_forms": ["A", "A"], "atoms_that_move_A": [["Zn", 2.51]], "Zn_at_the_top": {"neighbours_A": {"Ru": [2.44, 2.44, 2.44, 2.44]}, "next_atom_beyond_those_A": 2.98, "Voronoi_volume_A3": 17.3, "Bader_charge_e": 0.37}, "top_over_its_two_ends_eV": {"r²SCAN": [0.93, 0.93]}, "top_over_the_lowest_form_eV": {"r²SCAN": 0.93}}, {"hop": 2, "between_forms": ["A", "B"], "atoms_that_move_A": [["Ru", 2.63]], "Ru_at_the_top": {"neighbours_A": {"Ru": [2.43, 2.43, 2.46], "Zn": [2.5]}, "next_atom_beyond_those_A": 2.95, "Voronoi_volume_A3": 17.3, "Bader_charge_e": 0.01}, "top_over_its_two_ends_eV": {"r²SCAN": [2.16, 2.1]}, "top_over_the_lowest_form_eV": {"r²SCAN": 2.16}}], "lowest_route_in_any_direction": {"hops_in_a_repeat": 6, "repeat_A": 4.26, "highest_hop": 2, "migration_barrier_eV": {"r²SCAN": 2.16, "PBEsol": 2.23, "RPBE": 2.02}}}, {"defect": "Zn as an interstitial, or on a site beside an interstitial Ru atom", "not_calculated": "The learned potential put this defect's forms, and any routes that it found, over 1 eV above another's."}], "at_the_interface": [{"defect": "Zn on a site", "searched": {"PET-MAD": {"starts": 34, "forms": 18}, "r²SCAN": {"forms": 2}}, "forms": [{"form": "A", "Zn": {"height_A": -0.83, "neighbours_A": {"Ru": [2.61, 2.61, 2.61, 2.72, 2.72, 2.72, 2.72, 2.72, 2.72], "N": [3.09, 3.1, 3.1, 3.1]}, "next_atom_beyond_those_A": 3.63, "Voronoi_volume_A3": 15.5, "from_the_nearest_Ru_site_A": 0.19, "Bader_charge_e": 0.38}, "over_the_lowest_form_eV": {"r²SCAN": 0.0}}], "lowest_form_over_the_lowest_state_of_Zn_here_eV": {"r²SCAN": 0.0, "PBEsol": 0.0, "RPBE": 0.0}}, {"defect": "Zn in place of Ru, with one Ru vacancy", "searched": {"PET-MAD": {"starts": 292, "forms": 262, "paths": 363}, "r²SCAN": {"forms": 18, "paths": 12, "further_tops_looked_at": 7}}, "forms": [{"form": "A", "Zn": {"height_A": -0.94, "neighbours_A": {"Ru": [2.59, 2.65, 2.65, 2.65, 2.69, 2.75, 2.77, 2.8], "Si": [2.98], "N": [2.98, 3.08]}, "next_atom_beyond_those_A": 3.47, "Voronoi_volume_A3": 17.0, "from_the_nearest_Ru_site_A": 0.11, "Bader_charge_e": 0.37}, "emptiest_Ru_site_before_it_was_emptied": {"height_A": -1.02, "neighbours_A": {"Ru": [2.55, 2.57, 2.61, 2.61, 2.61, 2.62, 2.68, 2.82, 2.85], "N": [3.03, 3.07], "Si": [3.04]}, "next_atom_beyond_those_A": 3.55, "Voronoi_volume_A3": 15.1}, "nearest_atom_to_that_site_now_A": 2.53, "Zn_to_that_A": 2.68, "over_the_lowest_form_eV": {"r²SCAN": 0.0}}, {"form": "B", "Zn": {"height_A": -0.95, "neighbours_A": {"Ru": [2.61, 2.63, 2.65, 2.65, 2.69, 2.74, 2.77, 2.81], "Si": [2.98], "N": [3.03, 3.03]}, "next_atom_beyond_those_A": 3.5, "Voronoi_volume_A3": 17.0, "from_the_nearest_Ru_site_A": 0.11, "Bader_charge_e": 0.37}, "emptiest_Ru_site_before_it_was_emptied": {"height_A": -1.02, "neighbours_A": {"Ru": [2.55, 2.57, 2.61, 2.61, 2.61, 2.62, 2.68, 2.82, 2.85], "N": [3.03, 3.07], "Si": [3.04]}, "next_atom_beyond_those_A": 3.55, "Voronoi_volume_A3": 15.1}, "nearest_atom_to_that_site_now_A": 2.52, "Zn_to_that_A": 2.66, "over_the_lowest_form_eV": {"r²SCAN": 0.03}}, {"form": "C", "Zn": {"height_A": -0.92, "neighbours_A": {"Ru": [2.63, 2.64, 2.65, 2.66, 2.69, 2.75, 2.77, 2.8], "Si": [2.74], "N": [2.98, 3.09]}, "next_atom_beyond_those_A": 3.43, "Voronoi_volume_A3": 16.1, "from_the_nearest_Ru_site_A": 0.2, "Bader_charge_e": 0.35}, "emptiest_Ru_site_before_it_was_emptied": {"height_A": -1.07, "neighbours_A": {"N": [2.23], "Si": [2.38], "Ru": [2.52, 2.59, 2.62, 2.65, 2.68, 2.7, 2.78, 2.82, 2.82]}, "next_atom_beyond_those_A": 3.02, "Voronoi_volume_A3": 13.0}, "nearest_atom_to_that_site_now_A": 2.15, "Zn_to_that_A": 2.66, "over_the_lowest_form_eV": {"r²SCAN": 0.08}}, {"form": "D", "Zn": {"height_A": -0.93, "neighbours_A": {"Ru": [2.6, 2.65, 2.67, 2.69, 2.7, 2.7, 2.72, 2.75, 2.91], "Si": [2.64], "N": [2.65]}, "next_atom_beyond_those_A": 3.33, "Voronoi_volume_A3": 15.6, "from_the_nearest_Ru_site_A": 0.09, "Bader_charge_e": 0.37}, "emptiest_Ru_site_before_it_was_emptied": {"height_A": -1.18, "neighbours_A": {"Si": [2.3], "Ru": [2.5, 2.52, 2.55, 2.63, 2.64, 2.65, 2.67, 2.69, 2.83]}, "next_atom_beyond_those_A": 3.07, "Voronoi_volume_A3": 13.3}, "nearest_atom_to_that_site_now_A": 2.2, "Zn_to_that_A": 4.65, "over_the_lowest_form_eV": {"r²SCAN": 1.07}}, {"form": "E", "Zn": {"height_A": -0.71, "neighbours_A": {"N": [2.07]}, "next_atom_beyond_those_A": 2.64, "Voronoi_volume_A3": 16.7, "from_the_nearest_Ru_site_A": 0.32, "Bader_charge_e": 0.52}, "emptiest_Ru_site_before_it_was_emptied": {"height_A": -0.98, "neighbours_A": {"N": [2.15], "Ru": [2.56, 2.62, 2.62, 2.63, 2.64, 2.69, 2.7, 2.82, 2.82]}, "next_atom_beyond_those_A": 3.19, "Voronoi_volume_A3": 14.2}, "nearest_atom_to_that_site_now_A": 2.3, "Zn_to_that_A": 2.72, "over_the_lowest_form_eV": {"r²SCAN": 1.31}}, {"form": "F", "Zn": {"height_A": -0.73, "neighbours_A": {"N": [2.07]}, "next_atom_beyond_those_A": 2.67, "Voronoi_volume_A3": 16.6, "from_the_nearest_Ru_site_A": 0.31, "Bader_charge_e": 0.53}, "emptiest_Ru_site_before_it_was_emptied": {"height_A": -0.98, "neighbours_A": {"N": [2.15], "Ru": [2.56, 2.62, 2.62, 2.63, 2.64, 2.69, 2.7, 2.82, 2.82]}, "next_atom_beyond_those_A": 3.19, "Voronoi_volume_A3": 14.2}, "nearest_atom_to_that_site_now_A": 2.3, "Zn_to_that_A": 2.67, "over_the_lowest_form_eV": {"r²SCAN": 1.4}}, {"form": "G", "Zn": {"height_A": -0.72, "neighbours_A": {"N": [2.13]}, "next_atom_beyond_those_A": 2.57, "Voronoi_volume_A3": 16.4, "from_the_nearest_Ru_site_A": 0.31, "Bader_charge_e": 0.54}, "emptiest_Ru_site_before_it_was_emptied": {"height_A": -0.98, "neighbours_A": {"N": [2.15], "Ru": [2.56, 2.62, 2.62, 2.63, 2.64, 2.69, 2.7, 2.82, 2.82]}, "next_atom_beyond_those_A": 3.19, "Voronoi_volume_A3": 14.2}, "nearest_atom_to_that_site_now_A": 2.31, "Zn_to_that_A": 2.4, "over_the_lowest_form_eV": {"r²SCAN": 1.44}}], "lowest_form_over_the_lowest_state_of_Zn_here_eV": {"r²SCAN": 1.05, "PBEsol": 1.25, "RPBE": 0.9}, "main_hops": [{"hop": 1, "between_forms": ["E", "F"], "atoms_that_move_A": [["Zn", 2.54]], "Zn_at_the_top": {"height_A": -0.32, "neighbours_A": {"Ru": [2.52, 2.56, 2.77], "N": [2.55, 2.69, 2.82], "Si": [3.0]}, "next_atom_beyond_those_A": 3.22, "Voronoi_volume_A3": 18.7, "Bader_charge_e": 0.57}, "top_over_its_two_ends_eV": {"r²SCAN": [0.78, 0.7]}, "top_over_the_lowest_form_eV": {"r²SCAN": 2.09}}, {"hop": 2, "between_forms": ["E", "one that isn't listed"], "atoms_that_move_A": [["Ru", 2.6]], "Ru_at_the_top": {"height_A": -0.85, "neighbours_A": {"Si": [2.35], "Ru": [2.48, 2.55, 2.76, 2.98], "Zn": [2.5], "N": [2.73]}, "next_atom_beyond_those_A": 3.13, "Voronoi_volume_A3": 16.7, "Bader_charge_e": -0.24}, "top_over_the_lowest_form_eV": {"r²SCAN": 2.39}}, {"hop": 3, "between_forms": ["G", "D"], "atoms_that_move_A": [["Ru", 2.55]], "Ru_at_the_top": {"height_A": -0.75, "neighbours_A": {"Si": [2.31], "Ru": [2.42, 2.54, 2.58, 2.81], "N": [2.57]}, "next_atom_beyond_those_A": 3.03, "Voronoi_volume_A3": 16.3, "Bader_charge_e": -0.23}, "top_over_its_two_ends_eV": {"r²SCAN": [1.0, 1.37]}, "top_over_the_lowest_form_eV": {"r²SCAN": 2.44}}], "lowest_route_along_[2-1-10]": {"hops_in_a_repeat": 23, "repeat_A": {"[2-1-10]": 13.52, "[01-10]": 0.0}, "highest_hop": 3, "migration_barrier_eV": {"r²SCAN": 2.44, "PBEsol": 2.46, "RPBE": 2.38}}, "lowest_route_along_[01-10]": {"hops_in_a_repeat": 23, "repeat_A": {"[2-1-10]": 6.76, "[01-10]": 11.71}, "highest_hop": 3, "migration_barrier_eV": {"r²SCAN": 2.44, "PBEsol": 2.46, "RPBE": 2.38}}}, {"defect": "Zn as an interstitial, or on a site beside an interstitial Ru atom", "searched": {"PET-MAD": {"starts": 261, "forms": 92, "paths": 601}, "r²SCAN": {"forms": 9, "paths": 7, "further_tops_looked_at": 4}}, "forms": [{"form": "A", "Zn": {"height_A": 1.16, "neighbours_A": {"N": [2.06, 2.08]}, "next_atom_beyond_those_A": 2.49, "Voronoi_volume_A3": 14.1, "from_the_nearest_Ru_site_A": 2.43, "Bader_charge_e": 0.94}, "over_the_lowest_form_eV": {"r²SCAN": 0.0}}, {"form": "B", "Zn": {"height_A": 1.02, "neighbours_A": {"N": [1.91, 2.0, 2.11]}, "next_atom_beyond_those_A": 2.38, "Voronoi_volume_A3": 11.6, "from_the_nearest_Ru_site_A": 2.53, "Bader_charge_e": 0.8}, "host_atoms_well_off_their_sites": 1, "over_the_lowest_form_eV": {"r²SCAN": 0.77}}, {"form": "C", "Zn": {"height_A": 0.66, "neighbours_A": {"N": [1.98, 2.13, 2.35, 2.46], "Ru": [2.33, 2.44, 2.56], "Si": [2.35, 2.6, 2.63]}, "next_atom_beyond_those_A": 3.33, "Voronoi_volume_A3": 11.3, "from_the_nearest_Ru_site_A": 2.08, "Bader_charge_e": 0.76}, "over_the_lowest_form_eV": {"r²SCAN": 1.2}}], "lowest_form_over_the_lowest_state_of_Zn_here_eV": {"r²SCAN": 1.13, "PBEsol": 1.19, "RPBE": 1.23}, "main_hops": [{"hop": 1, "between_forms": ["C", "B"], "atoms_that_move_A": [["Zn", 4.49]], "Zn_at_the_top": {"height_A": 1.23, "neighbours_A": {"N": [1.86, 1.94, 2.1], "Si": [2.28]}, "next_atom_beyond_those_A": 2.48, "Voronoi_volume_A3": 11.6, "Bader_charge_e": 0.96}, "top_over_its_two_ends_eV": {"r²SCAN": [0.63, 1.05]}, "top_over_the_lowest_form_eV": {"r²SCAN": 1.82}}], "lowest_route_along_[2-1-10]": {"hops_in_a_repeat": 10, "repeat_A": {"[2-1-10]": 13.52, "[01-10]": 0.0}, "highest_hop": 1, "migration_barrier_eV": {"r²SCAN": 1.82, "PBEsol": 1.9, "RPBE": 1.66}}, "lowest_route_along_[01-10]": {"hops_in_a_repeat": 10, "repeat_A": {"[2-1-10]": 6.76, "[01-10]": 11.71}, "highest_hop": 1, "migration_barrier_eV": {"r²SCAN": 1.82, "PBEsol": 1.9, "RPBE": 1.66}}}], "result": {"in the perfect crystal": {"carried_in_r²SCAN_by": "Zn in place of Ru, with one Ru vacancy", "activation_energy_eV": {"r²SCAN": 4.71, "PBEsol": 4.98, "RPBE": 4.41}}, "along [2-1-10]": {"carried_in_r²SCAN_by": "Zn as an interstitial, or on a site beside an interstitial Ru atom", "activation_energy_eV": {"r²SCAN": 2.95, "PBEsol": 3.08, "RPBE": 2.89}}, "along [01-10]": {"carried_in_r²SCAN_by": "Zn as an interstitial, or on a site beside an interstitial Ru atom", "activation_energy_eV": {"r²SCAN": 2.95, "PBEsol": 3.08, "RPBE": 2.89}}, "easiest_top_over_the_lowest_state_in_the_perfect_crystal_eV": {"r²SCAN": 1.81, "PBEsol": 1.87, "RPBE": 1.76}, "easiest_direction_less_the_perfect_crystal_eV": {"r²SCAN": -1.76, "PBEsol": -1.9, "RPBE": -1.52}, "with_the_segregation_energy_counted": {"about": "That difference plus the segregation energy is the change in the activation energy of the flux of Zn, while it's dilute and in equilibrium with the perfect crystal. A strongly bound one soon fills its sites, and then gains less.", "easiest_direction_less_the_perfect_crystal_eV": {"r²SCAN": -2.9, "PBEsol": -3.12, "RPBE": -2.65}, "agreement": "The methods agree on the sign. In r²SCAN, PBEsol and RPBE that flux has a lower activation energy along the interface. They span 0.47 eV, or 15% of the largest."}, "log10_rates": {"about": "The common logarithm of (kT/h) exp(−E/kT), per second, with that activation energy as E. The prefactor is assumed, and entropies and correlation are left out, so it may be off by a few powers of ten.", "at_100_C": {"easiest direction": {"r²SCAN": -27.0, "PBEsol": -28.7, "RPBE": -26.1, "spread": 2.6}, "perfect crystal": {"r²SCAN": -50.7, "PBEsol": -54.4, "RPBE": -46.7, "spread": 7.7}}, "at_400_C": {"easiest direction": {"r²SCAN": -8.9, "PBEsol": -9.9, "RPBE": -8.5, "spread": 1.4}, "perfect crystal": {"r²SCAN": -22.1, "PBEsol": -24.1, "RPBE": -19.9, "spread": 4.2}}}}, "structures": {"of": "Zn as an interstitial, or on a site beside an interstitial Ru atom, at the interface, relaxed in r²SCAN", "cell_A": [[13.5215, 0.0, 0.0], [-6.7608, 11.71, 0.0], [0.0, 0.0, 24.551]], "interface_at_z_A": 12.28, "symbols": "Si Si Si N N N N Si Si Si N N N N Si Si Si N N N N Si Si Si N N N N Si Si Si N N N N Si Si Si N N N N Ru Ru Ru Ru Ru Ru Ru Ru Ru Ru Ru Ru Ru Ru Ru Ru Ru Ru Ru Ru Ru Ru Ru Ru Ru Si Si Si N N N N Si Si Si N N N N Si Si Si N N N N Si Si Si N N N N Si Si Si N N N N Si Si Si N N N N Si Si Si N N N N Si Si Si N N N N Si Si Si N N N N Si Si Si N N N N Si Si Si N N N N Si Si Si N N N N Si Si Si N N N N Si Si Si N N N N Si Si Si N N N N Si Si Si N N N N Si Si Si N N N N Si Si Si N N N N Ru Ru Ru Ru Ru Ru Ru Ru Ru Ru Ru Ru Ru Ru Ru Ru Ru Ru Ru Ru Ru Ru Ru Ru Ru Ru Ru Ru Ru Ru Ru Ru Ru Ru Ru Ru Ru Ru Ru Ru Ru Ru Ru Ru Ru Ru Ru Ru Ru Ru Ru Ru Ru Ru Ru Ru Ru Ru Ru Ru Ru Ru Ru Ru Ru Ru Ru Ru Ru Ru Ru Ru Ru Ru Ru Ru Ru Ru Ru Ru Ru Ru Ru Ru Ru Ru Ru Ru Ru Ru Ru Ru Ru Ru Ru Ru Ru Ru Ru Ru Ru Ru Ru Ru Ru Ru Ru Ru Ru Ru Ru Ru Ru Ru Ru Ru Ru Ru Ru Ru Ru Ru Ru Ru Ru Zn", "lowest_form_A": [[5.56, 6.4, 21.94], [5.19, 9.4, 21.88], [2.72, 7.6, 21.95], [4.49, 7.79, 22.01], [11.28, 1.07, 21.82], [6.95, 1.43, 21.82], [2.04, 9.21, 21.82], [-1.22, 10.32, 21.88], [5.22, 1.65, 21.95], [-4.0, 11.5, 21.94], [4.5, 0.03, 22.01], [4.53, 5.0, 21.82], [0.17, 5.33, 21.82], [2.06, 1.39, 21.82], [-1.19, 2.46, 21.95], [-1.56, 5.52, 21.94], [9.54, 3.7, 21.88], [-2.23, 3.9, 22.01], [-2.26, 8.89, 21.8], [6.95, 9.22, 21.8], [8.83, 5.32, 21.8], [7.97, 1.47, 23.22], [1.5, 10.07, 23.22], [10.8, 0.17, 23.22], [9.01, 0.0, 23.22], [2.04, 6.82, 23.37], [6.61, 6.43, 23.38], [4.72, 10.33, 23.2], [1.08, 5.34, 23.28], [1.6, 2.17, 23.28], [4.08, 4.2, 23.28], [2.25, 3.9, 23.21], [-4.5, 10.58, 23.38], [-0.18, 10.26, 23.2], [4.88, 2.63, 23.37], [7.9, 9.18, 23.23], [8.38, 6.16, 23.23], [-2.76, 8.08, 23.23], [-4.51, 7.81, 23.18], [8.97, 2.83, 23.2], [-0.17, 2.26, 23.37], [-2.11, 6.41, 23.38], [4.95, 10.17, 0.68], [10.39, 0.82, 0.84], [9.0, 3.11, 0.68], [7.59, 5.4, 0.71], [6.31, 7.77, 0.62], [-5.88, 10.24, 0.71], [-0.46, 0.89, 0.66], [-1.81, 3.14, 0.74], [-3.13, 5.49, 0.62], [-4.51, 7.81, 0.79], [-3.19, 10.16, 0.62], [2.24, 0.79, 0.64], [0.85, 3.18, 0.82], [-0.44, 5.47, 0.64], [-1.72, 7.78, 0.71], [-0.43, 10.15, 0.68], [4.94, 0.76, 0.74], [3.58, 3.05, 0.82], [2.33, 5.48, 0.82], [1.0, 7.76, 0.66], [2.27, 10.11, 0.84], [7.61, 0.78, 0.84], [6.22, 3.07, 0.66], [4.96, 5.45, 0.64], [3.63, 7.81, 0.74], [5.61, 6.39, 13.27], [5.24, 9.54, 13.29], [2.84, 7.56, 13.32], [4.61, 7.88, 13.36], [11.51, 1.2, 13.44], [6.8, 1.41, 13.32], [2.15, 9.13, 13.32], [-1.19, 10.2, 13.31], [5.1, 1.61, 13.3], [-4.07, 11.45, 13.3], [-2.3, 11.63, 13.34], [4.5, 5.03, 13.22], [0.12, 5.29, 13.23], [1.74, 1.23, 13.41], [-1.24, 2.76, 13.36], [-1.61, 5.63, 13.28], [9.33, 3.74, 13.3], [11.08, 4.03, 13.39], [-2.2, 8.81, 13.26], [6.97, 9.4, 13.25], [8.62, 5.3, 13.22], [7.89, 1.41, 14.62], [1.58, 10.08, 14.61], [10.74, 0.29, 14.68], [9.01, 0.03, 14.54], [2.25, 6.71, 14.72], [6.53, 6.4, 14.74], [4.76, 10.4, 14.72], [1.18, 5.31, 14.62], [1.52, 2.33, 14.71], [3.97, 4.13, 14.62], [2.24, 3.91, 14.52], [-4.51, 10.62, 14.77], [-0.18, 10.26, 14.7], [4.63, 2.5, 14.72], [7.98, 9.23, 14.66], [8.25, 6.21, 14.64], [-2.78, 8.0, 14.65], [-4.53, 7.8, 14.58], [8.93, 2.84, 14.71], [-0.21, 2.62, 14.79], [-2.06, 6.42, 14.75], [5.52, 6.39, 16.14], [5.21, 9.44, 16.13], [2.72, 7.63, 16.14], [4.48, 7.83, 16.11], [11.25, 1.08, 16.15], [6.95, 1.44, 16.11], [2.02, 9.25, 16.1], [-1.22, 10.29, 16.12], [5.2, 1.63, 16.14], [-4.02, 11.53, 16.16], [4.5, 0.01, 16.11], [4.49, 4.95, 16.1], [0.21, 5.36, 16.1], [1.99, 1.44, 16.15], [-1.24, 2.52, 16.19], [-1.55, 5.54, 16.15], [9.47, 3.73, 16.12], [11.23, 3.93, 16.14], [-2.26, 8.86, 16.1], [6.97, 9.26, 16.1], [8.75, 5.34, 16.09], [7.95, 1.44, 17.54], [1.53, 10.1, 17.54], [10.76, 0.2, 17.57], [9.0, 0.01, 17.53], [2.22, 6.78, 17.58], [6.52, 6.37, 17.58], [4.73, 10.3, 17.56], [1.2, 5.35, 17.54], [1.52, 2.3, 17.58], [4.0, 4.1, 17.54], [2.24, 3.92, 17.53], [-4.53, 10.68, 17.59], [-0.23, 10.27, 17.55], [4.73, 2.49, 17.58], [7.96, 9.24, 17.54], [8.28, 6.2, 17.53], [-2.76, 8.01, 17.54], [-4.52, 7.81, 17.52], [8.98, 2.88, 17.55], [-0.24, 2.48, 17.61], [-2.03, 6.4, 17.59], [5.54, 6.38, 19.02], [5.21, 9.43, 19.0], [2.74, 7.62, 19.02], [4.5, 7.81, 19.03], [11.28, 1.04, 19.0], [6.97, 1.46, 18.98], [2.0, 9.23, 18.98], [-1.22, 10.29, 18.99], [5.21, 1.63, 19.03], [-4.02, 11.53, 19.03], [4.5, 0.01, 19.03], [4.51, 4.94, 18.98], [0.21, 5.36, 18.99], [2.01, 1.43, 19.0], [-1.22, 2.49, 19.05], [-1.55, 5.53, 19.03], [9.5, 3.72, 18.99], [-2.26, 3.91, 19.04], [-2.25, 8.85, 18.97], [6.97, 9.26, 18.98], [8.76, 5.33, 18.96], [7.97, 1.44, 20.41], [1.52, 10.1, 20.41], [10.77, 0.18, 20.42], [9.01, 0.0, 20.44], [2.24, 6.77, 20.47], [6.54, 6.38, 20.46], [4.73, 10.28, 20.42], [1.2, 5.34, 20.42], [1.54, 2.29, 20.43], [4.01, 4.1, 20.42], [2.25, 3.91, 20.44], [-4.52, 10.67, 20.47], [-0.24, 10.28, 20.42], [4.73, 2.49, 20.47], [7.97, 9.24, 20.4], [8.29, 6.2, 20.4], [-2.76, 8.0, 20.4], [-4.51, 7.81, 20.42], [9.01, 2.87, 20.42], [-0.22, 2.47, 20.48], [-2.04, 6.39, 20.47], [3.64, 10.94, 2.86], [9.0, 1.58, 2.86], [7.66, 3.89, 2.76], [6.32, 6.27, 2.84], [4.99, 8.6, 2.73], [6.3, 10.95, 2.76], [11.74, 1.58, 2.79], [10.34, 3.92, 2.74], [9.02, 6.2, 2.76], [7.63, 8.61, 2.75], [-4.48, 10.92, 2.84], [0.92, 1.54, 2.78], [-0.49, 3.94, 2.81], [-1.82, 6.23, 2.84], [-3.11, 8.6, 2.75], [-1.8, 10.9, 2.74], [3.6, 1.51, 2.8], [2.26, 3.9, 2.82], [0.88, 6.24, 2.78], [-0.43, 8.59, 2.76], [0.9, 10.9, 2.86], [6.29, 1.57, 2.78], [4.97, 3.93, 2.78], [3.66, 6.26, 2.8], [2.26, 8.57, 2.78], [4.98, 10.13, 4.92], [10.38, 0.79, 4.93], [9.02, 3.14, 4.92], [7.68, 5.45, 4.9], [6.31, 7.82, 4.92], [7.66, 10.14, 4.9], [-0.44, 0.78, 4.92], [11.72, 3.12, 4.93], [10.36, 5.45, 4.92], [-4.5, 7.8, 4.9], [-3.13, 10.14, 4.91], [2.26, 0.77, 4.91], [0.9, 3.11, 4.92], [-0.44, 5.47, 4.91], [-1.79, 7.81, 4.9], [-0.46, 10.14, 4.92], [4.97, 0.77, 4.93], [3.63, 3.11, 4.92], [2.26, 5.48, 4.92], [0.91, 7.8, 4.92], [2.27, 10.13, 4.93], [7.66, 0.78, 4.93], [6.32, 3.12, 4.92], [4.97, 5.46, 4.91], [3.62, 7.81, 4.93], [3.62, 10.92, 7.08], [9.04, 1.56, 7.08], [7.69, 3.9, 7.06], [6.33, 6.24, 7.07], [4.96, 8.58, 7.06], [6.32, 10.92, 7.06], [11.76, 1.55, 7.09], [10.39, 3.88, 7.07], [9.04, 6.26, 7.04], [7.69, 8.57, 7.04], [-4.49, 10.92, 7.07], [0.91, 1.57, 7.08], [-0.42, 3.89, 7.09], [-1.79, 6.25, 7.08], [-3.15, 8.58, 7.04], [-1.78, 10.94, 7.06], [3.62, 1.58, 7.07], [2.26, 3.9, 7.04], [0.92, 6.24, 7.08], [-0.44, 8.59, 7.06], [0.92, 10.93, 7.07], [6.34, 1.58, 7.08], [4.97, 3.9, 7.08], [3.6, 6.24, 7.09], [2.25, 8.57, 7.08], [4.96, 10.14, 9.18], [10.4, 0.76, 9.21], [9.04, 3.11, 9.21], [7.74, 5.45, 9.15], [6.34, 7.81, 9.14], [7.66, 10.09, 9.13], [-0.4, 0.74, 9.25], [-1.72, 3.08, 9.22], [10.37, 5.46, 9.15], [-4.48, 7.8, 9.23], [-3.14, 10.12, 9.14], [2.27, 0.79, 9.14], [0.92, 3.1, 9.25], [-0.41, 5.45, 9.16], [-1.81, 7.86, 9.15], [-0.42, 10.15, 9.19], [5.0, 0.83, 9.17], [3.65, 3.14, 9.22], [2.24, 5.47, 9.26], [0.88, 7.8, 9.24], [2.26, 10.14, 9.2], [7.69, 0.78, 9.2], [6.35, 3.16, 9.24], [4.96, 5.45, 9.15], [3.56, 7.77, 9.2], [3.58, 10.92, 11.26], [9.07, 1.5, 11.25], [7.7, 3.99, 11.32], [6.37, 6.25, 11.11], [4.92, 8.46, 11.2], [6.36, 10.78, 11.3], [11.75, 1.43, 11.3], [10.52, 3.9, 11.23], [9.05, 6.19, 11.3], [7.64, 8.57, 11.29], [-4.49, 10.88, 11.11], [-0.3, 3.9, 11.43], [-1.82, 6.28, 11.1], [-3.09, 8.64, 11.31], [-1.84, 11.03, 11.2], [3.68, 1.62, 11.22], [2.28, 3.88, 11.25], [0.84, 6.22, 11.35], [-0.52, 8.56, 11.29], [0.96, 10.97, 11.24], [6.45, 1.62, 11.27], [4.97, 3.96, 11.35], [3.56, 6.14, 11.38], [2.15, 8.64, 11.27], [1.05, 1.53, 11.32], [-0.12, 0.33, 13.43]], "top_of_the_easiest_route_A": [[5.56, 6.4, 21.94], [5.19, 9.4, 21.88], [2.72, 7.6, 21.95], [4.49, 7.79, 22.01], [11.28, 1.07, 21.82], [6.95, 1.43, 21.82], [2.04, 9.21, 21.82], [-1.22, 10.32, 21.88], [5.22, 1.65, 21.95], [-4.0, 11.5, 21.94], [4.5, 0.03, 22.01], [4.53, 5.0, 21.82], [0.17, 5.33, 21.82], [2.06, 1.39, 21.82], [-1.19, 2.46, 21.95], [-1.56, 5.52, 21.94], [9.54, 3.7, 21.88], [-2.23, 3.9, 22.01], [-2.26, 8.89, 21.8], [6.95, 9.22, 21.8], [8.83, 5.32, 21.8], [7.97, 1.47, 23.22], [1.5, 10.07, 23.22], [10.8, 0.17, 23.22], [9.01, 0.0, 23.22], [2.04, 6.82, 23.37], [6.61, 6.43, 23.38], [4.72, 10.33, 23.2], [1.08, 5.34, 23.28], [1.6, 2.17, 23.28], [4.08, 4.2, 23.28], [2.25, 3.9, 23.21], [-4.5, 10.58, 23.38], [-0.18, 10.26, 23.2], [4.88, 2.63, 23.37], [7.9, 9.18, 23.23], [8.38, 6.16, 23.23], [-2.76, 8.08, 23.23], [-4.51, 7.81, 23.18], [8.97, 2.83, 23.2], [-0.17, 2.26, 23.37], [-2.11, 6.41, 23.38], [4.95, 10.17, 0.68], [10.39, 0.82, 0.84], [9.0, 3.11, 0.68], [7.59, 5.4, 0.71], [6.31, 7.77, 0.62], [-5.88, 10.24, 0.71], [-0.46, 0.89, 0.66], [-1.81, 3.14, 0.74], [-3.13, 5.49, 0.62], [-4.51, 7.81, 0.79], [-3.19, 10.16, 0.62], [2.24, 0.79, 0.64], [0.85, 3.18, 0.82], [-0.44, 5.47, 0.64], [-1.72, 7.78, 0.71], [-0.43, 10.15, 0.68], [4.94, 0.76, 0.74], [3.58, 3.05, 0.82], [2.33, 5.48, 0.82], [1.0, 7.76, 0.66], [2.27, 10.11, 0.84], [7.61, 0.78, 0.84], [6.22, 3.07, 0.66], [4.96, 5.45, 0.64], [3.63, 7.81, 0.74], [5.7, 6.42, 13.29], [5.38, 9.57, 13.32], [2.98, 7.57, 13.38], [4.72, 7.93, 13.37], [11.39, 1.32, 13.37], [6.86, 1.28, 13.3], [2.2, 9.09, 13.34], [-1.05, 10.21, 13.29], [5.15, 1.54, 13.31], [-4.0, 11.47, 13.28], [-2.21, 11.56, 13.36], [4.58, 5.06, 13.24], [0.71, 5.89, 13.31], [2.19, 1.43, 13.25], [-0.82, 2.41, 13.3], [-0.92, 5.86, 13.18], [8.42, 3.73, 13.18], [12.16, 4.08, 13.1], [-2.07, 8.8, 13.2], [7.08, 9.36, 13.24], [8.7, 5.43, 13.41], [7.93, 1.33, 14.63], [1.68, 10.06, 14.64], [10.84, 0.3, 14.62], [9.09, 0.01, 14.55], [2.57, 6.74, 14.85], [6.6, 6.45, 14.79], [4.83, 10.41, 14.72], [1.47, 5.42, 14.72], [1.73, 2.32, 14.69], [4.11, 4.14, 14.63], [2.37, 3.94, 14.59], [-4.45, 10.7, 14.76], [-0.08, 10.23, 14.72], [4.76, 2.5, 14.72], [8.07, 9.3, 14.66], [8.31, 6.34, 14.78], [-2.65, 8.02, 14.61], [-4.41, 7.88, 14.63], [8.77, 2.91, 14.66], [-0.0, 2.42, 14.81], [-1.89, 6.39, 14.64], [5.6, 6.42, 16.19], [5.32, 9.5, 16.13], [2.89, 7.68, 16.23], [4.62, 7.89, 16.2], [11.3, 1.09, 16.12], [7.01, 1.38, 16.12], [2.12, 9.26, 16.14], [-1.12, 10.28, 16.12], [5.27, 1.62, 16.15], [-3.92, 11.54, 16.17], [4.59, -0.0, 16.12], [4.62, 4.95, 16.12], [0.33, 5.38, 16.1], [2.16, 1.46, 16.16], [-1.14, 2.48, 16.12], [-1.43, 5.51, 16.1], [9.5, 3.74, 16.07], [11.3, 3.91, 15.98], [-2.15, 8.84, 16.08], [7.07, 9.29, 16.1], [8.84, 5.38, 16.14], [8.01, 1.43, 17.54], [1.59, 10.11, 17.56], [10.81, 0.22, 17.55], [9.06, 0.02, 17.54], [2.31, 6.8, 17.62], [6.59, 6.39, 17.62], [4.81, 10.34, 17.57], [1.28, 5.36, 17.57], [1.59, 2.31, 17.56], [4.07, 4.11, 17.55], [2.31, 3.93, 17.55], [-4.46, 10.69, 17.59], [-0.17, 10.27, 17.57], [4.79, 2.49, 17.58], [8.03, 9.26, 17.55], [8.35, 6.22, 17.59], [-2.69, 8.0, 17.52], [-4.45, 7.82, 17.54], [9.03, 2.89, 17.52], [-0.18, 2.49, 17.59], [-1.96, 6.38, 17.53], [5.58, 6.4, 19.05], [5.26, 9.44, 18.99], [2.78, 7.64, 19.07], [4.54, 7.82, 19.06], [11.31, 1.06, 18.99], [7.01, 1.46, 18.98], [2.05, 9.24, 19.0], [-1.18, 10.29, 18.99], [5.25, 1.63, 19.03], [-3.98, 11.54, 19.04], [4.54, 0.01, 19.03], [4.56, 4.95, 19.0], [0.25, 5.37, 18.98], [2.04, 1.43, 19.0], [-1.18, 2.49, 19.02], [-1.51, 5.53, 19.0], [9.54, 3.72, 18.98], [-2.22, 3.91, 18.99], [-2.2, 8.84, 18.96], [7.02, 9.27, 18.97], [8.81, 5.33, 19.0], [7.99, 1.44, 20.41], [1.54, 10.1, 20.42], [10.79, 0.19, 20.41], [9.03, 0.01, 20.44], [2.25, 6.76, 20.48], [6.56, 6.38, 20.48], [4.75, 10.29, 20.42], [1.22, 5.34, 20.43], [1.55, 2.3, 20.43], [4.03, 4.1, 20.42], [2.27, 3.91, 20.45], [-4.5, 10.67, 20.47], [-0.22, 10.29, 20.43], [4.75, 2.49, 20.47], [7.99, 9.24, 20.41], [8.31, 6.2, 20.41], [-2.74, 8.0, 20.39], [-4.49, 7.81, 20.42], [9.04, 2.87, 20.41], [-0.21, 2.48, 20.48], [-2.02, 6.38, 20.45], [3.62, 10.94, 2.86], [8.98, 1.58, 2.86], [7.64, 3.88, 2.76], [6.3, 6.27, 2.84], [4.98, 8.6, 2.73], [6.29, 10.94, 2.76], [11.73, 1.58, 2.78], [10.33, 3.92, 2.73], [9.0, 6.2, 2.75], [7.62, 8.61, 2.76], [-4.5, 10.91, 2.84], [0.9, 1.54, 2.78], [-0.5, 3.94, 2.8], [-1.84, 6.23, 2.84], [-3.13, 8.61, 2.76], [-1.82, 10.9, 2.73], [3.58, 1.5, 2.8], [2.24, 3.9, 2.82], [0.86, 6.24, 2.78], [-0.44, 8.58, 2.76], [0.88, 10.9, 2.86], [6.28, 1.56, 2.78], [4.95, 3.92, 2.77], [3.64, 6.26, 2.81], [2.25, 8.56, 2.78], [4.95, 10.13, 4.92], [10.35, 0.78, 4.92], [8.99, 3.13, 4.91], [7.64, 5.45, 4.89], [6.28, 7.82, 4.92], [7.63, 10.14, 4.91], [-0.48, 0.77, 4.92], [11.68, 3.11, 4.92], [10.33, 5.45, 4.9], [-4.54, 7.8, 4.9], [-3.17, 10.14, 4.92], [2.22, 0.77, 4.9], [0.86, 3.11, 4.92], [-0.48, 5.46, 4.91], [-1.82, 7.81, 4.9], [-0.5, 10.13, 4.92], [4.93, 0.76, 4.93], [3.59, 3.1, 4.92], [2.23, 5.47, 4.91], [0.88, 7.8, 4.92], [2.24, 10.13, 4.93], [7.62, 0.77, 4.92], [6.28, 3.11, 4.91], [4.94, 5.46, 4.9], [3.59, 7.81, 4.93], [3.56, 10.91, 7.08], [8.98, 1.53, 7.06], [7.62, 3.89, 7.04], [6.27, 6.24, 7.05], [4.9, 8.58, 7.07], [6.26, 10.92, 7.07], [11.7, 1.53, 7.08], [10.34, 3.88, 7.05], [8.99, 6.25, 7.03], [7.64, 8.56, 7.05], [-4.56, 10.92, 7.08], [0.86, 1.55, 7.09], [-0.48, 3.88, 7.08], [-1.85, 6.24, 7.08], [-3.21, 8.57, 7.05], [-1.84, 10.92, 7.07], [3.56, 1.57, 7.08], [2.21, 3.9, 7.03], [0.87, 6.24, 7.08], [-0.49, 8.58, 7.07], [0.86, 10.91, 7.08], [6.26, 1.55, 7.06], [4.9, 3.9, 7.06], [3.55, 6.23, 7.08], [2.2, 8.57, 7.08], [4.9, 10.14, 9.22], [10.32, 0.74, 9.2], [8.98, 3.08, 9.14], [7.65, 5.46, 9.08], [6.27, 7.8, 9.15], [7.57, 10.1, 9.16], [-0.48, 0.75, 9.27], [-1.85, 3.07, 9.17], [10.28, 5.44, 9.15], [-4.56, 7.79, 9.24], [-3.22, 10.12, 9.16], [2.2, 0.8, 9.15], [0.86, 3.07, 9.22], [-0.49, 5.46, 9.16], [-1.88, 7.84, 9.17], [-0.5, 10.14, 9.21], [4.89, 0.82, 9.2], [3.56, 3.13, 9.26], [2.2, 5.46, 9.23], [0.82, 7.8, 9.23], [2.18, 10.13, 9.22], [7.6, 0.77, 9.17], [6.22, 3.12, 9.14], [4.89, 5.44, 9.15], [3.5, 7.76, 9.22], [3.48, 10.91, 11.26], [8.96, 1.5, 11.21], [7.58, 3.88, 11.1], [6.33, 6.24, 11.1], [4.87, 8.48, 11.23], [6.32, 10.86, 11.34], [11.62, 1.42, 11.29], [10.32, 3.82, 11.23], [8.92, 6.16, 11.28], [7.57, 8.58, 11.31], [-4.58, 10.92, 11.13], [0.85, 1.58, 11.53], [-0.57, 3.89, 11.18], [-1.88, 6.27, 11.14], [-3.18, 8.63, 11.32], [-1.94, 11.02, 11.2], [3.5, 1.66, 11.4], [0.85, 6.21, 11.27], [-0.61, 8.57, 11.33], [0.85, 10.96, 11.28], [6.34, 1.63, 11.24], [4.92, 3.98, 11.35], [3.51, 6.15, 11.41], [2.1, 8.64, 11.3], [2.17, 3.91, 11.25], [10.51, 5.02, 13.51]]}, "run_times": ["search for forms and paths on the learned potential PET-MAD, 27 runs (95 to 319 atoms): 2 to 3,648 s each on 8 vCPUs (AMD EPYC, AMD EPYC 9755, Intel Xeon).", "search for forms and paths on the learned potential PET-MAD, 4 runs (317 to 319 atoms): 92 to 31,207 s each on 16 vCPUs (AMD EPYC, AMD EPYC 9755).", "force constants on the learned potential PET-MAD, from which DFT's optimiser starts, 20 runs (317 to 319 atoms): 133 to 970 s each on 8 vCPUs (AMD EPYC, AMD EPYC 9755, Intel Xeon).", "r²SCAN relaxations of forms, paths and saddles in the DFT code, 24 runs (317 to 319 atoms): 2 to 308 s each on one H100.", "r²SCAN single point, with a search for lower electronic states, in the DFT code, 15 runs (317 to 319 atoms): 105 to 131 s each on one H100.", "PBEsol stresses of the perfect crystal, for its lattice, in the DFT code (2 atoms): 13 s on 16 vCPUs (AMD EPYC).", "PBEsol single point, with a search for lower electronic states, in the DFT code, 7 runs (317 to 319 atoms): 54 to 64 s each on one H100.", "RPBE stresses of the perfect crystal, for its lattice, in the DFT code (2 atoms): 13 s on 16 vCPUs (AMD EPYC).", "RPBE single point, with a search for lower electronic states, in the DFT code, 7 runs (317 to 319 atoms): 58 to 65 s each on one H100.", "r²SCAN single point, with a search for lower electronic states, in the DFT code (318 atoms): 100 s on one H200.", "PBEsol single point, with a search for lower electronic states, in the DFT code (318 atoms): 60 s on one H200.", "RPBE single point, with a search for lower electronic states, in the DFT code (318 atoms): 60 s on one H200.", "r²SCAN relaxations of forms, paths and saddles in the DFT code, 8 runs (95 to 96 atoms): 177 to 712 s each on 8 vCPUs (AMD EPYC, AMD EPYC 9755).", "r²SCAN single point, with a search for lower electronic states, in the DFT code, 6 runs (95 to 96 atoms): 584 to 1,465 s each on 8 vCPUs (AMD EPYC, AMD EPYC 9755).", "PBEsol single point, with a search for lower electronic states, in the DFT code, 4 runs (95 to 96 atoms): 355 to 786 s each on 8 vCPUs (AMD EPYC, AMD EPYC 9755).", "RPBE single point, with a search for lower electronic states, in the DFT code, 4 runs (95 to 96 atoms): 338 to 829 s each on 8 vCPUs (AMD EPYC, AMD EPYC 9755)."]}